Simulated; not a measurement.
{"formula": "WFeB", "space_group": "Pnma", "property": "altermagnetism and spin splitting", "method": {"name": "r²SCAN", "program": "The DFT code and BoltzTraP2 26.3.1", "known_error": "Its classing of a given order agreed with a second analysis for all 137 antiferromagnets in our tests, and r²SCAN overstated the largest splitting by 40% in the one metal that we set against photoemission (Yang et al., arXiv:2405.12575)."}, "notes": ["A mean splitting is over a k-mesh with points where symmetry allows no splitting, which in our tests made it typically 5% too low, and can hide most of a small one.", "The search can miss an order that alternates from cell to cell, which would be no altermagnet. In our tests on 166 altermagnets that such a search had put below all other sorts of order, a missed one cut that lead by over 25% in a quarter of them, and lay below the altermagnet in two.", "The remaining notes are on the crystal's structure and ground state.", "r²SCAN puts the magnetic metals Cr, Fe and Co too low in energy beside many of their compounds, so one that has been made can seem unstable, most of all where that element is among its competing phases.", "r²SCAN can give a metal moments that are too large, or that the real one lacks, and can choose the wrong order."], "values": {"is_altermagnet": true, "largest_spin_moment_within_a_sphere_μB": 2.0, "wave_type": "d", "mean_splitting_in_the_top_1_eV_of_filled_states_eV": 0.115, "mean_splitting_in_the_bottom_1_eV_of_empty_states_eV": 0.072, "largest_splitting_in_those_filled_states_eV": 0.496, "largest_spin_polarisation_of_a_current_percent": 10, "is_clearly_below_other_sorts_of_order": null, "best_other_order_less_best_altermagnet_meV_per_magnetic_atom": 7.8}, "measured": ["Measured: ordered moment 0.8 μB (for Fe, 8 K, neutron powder diffraction)."], "structure": {"cell": {"a": 5.798, "b": 3.145, "c": 6.885}, "sites": [["W", "4c", 0.032, 0.25, 0.1695], ["Fe", "4c", 0.1398, 0.25, 0.5589], ["B", "4c", 0.2625, 0.25, 0.8649]], "relaxed_in": "r²SCAN", "starting_structure": "a calculated one from the Materials Project"}, "ground_state": {"method": "r²SCAN", "program": "dft", "energy_above_hull_meV_per_atom": 14, "magnetic_order": "antiferromagnetic"}, "notes_on_the_results": {"notes": ["In the calculated order, spins are parallel out to 3.15 Å, and opposed in all of the Fe–Fe pairs at 3.91 Å and in all at 3.99 Å. The real crystal's pattern can be another.", "It is an altermagnet, of d-wave type. No translation or inversion takes one spin's atoms to the other's, but a twofold screw rotation does. So the two spins' bands are split, with a sign that changes across two surfaces through Γ. Of the orders that were searched, the best that isn't an altermagnet lies 7.8 meV per Fe higher.", "The splittings leave out spin–orbit coupling, and are between each band and the same band of the other spin at its k-point. The largest splitting found in the top 1 eV of the filled states is 0.50 eV, between −0.77 and −0.28 eV from the Fermi level, at a point near k = (0.37, 0.2, 0.29). Bands are paired in order of energy, which understates a splitting where they cross. By BoltzTraP2, at 300 K and with one relaxation time for both spins, a current is polarised by up to 10%, one way along [3 0 2] and the other way along [3 0 −2]. Here k is in the reciprocal axes of the conventional cell."]}, "run_times": {"this_property": ["BoltzTraP2, band interpolation and Boltzmann transport for one spin (12 atoms, 7 bands, 456 irreducible k-points): 3 s on 16 vCPUs (AMD EPYC)."]}}